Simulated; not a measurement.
{"formula": "Sr3YTe4", "space_group": "Cmmm", "property": "plasma frequency and Fermi velocity", "method": {"name": "r²SCAN+rVV10", "program": "The DFT code and BoltzTraP2 26.3.1", "known_error": "In our tests on 28 metals, its plasma frequencies missed the measured ones by 13% in the median and were mostly too high, most of all in the magnets Fe and FeSn, at 1.7 and 2.6 times the measured."}, "notes": ["BoltzTraP2 interpolated the bands from 336 irreducible k-points. The sums over the Fermi surface are at 300 K, without spin–orbit coupling. The plasma frequency is Drude's, unscreened. All electrons are taken to have one mean free path λ, which isn't calculated. Correlations that make electrons heavier are left out."], "values": {"plasma_frequency_eV": 2.97, "rms_fermi_velocity_1e5_m_per_s": 6.3, "resistivity_times_mean_free_path_1e-16_ohm_m2": 35.8, "lowest_plasma_frequency_eV": 2.82, "highest_plasma_frequency_eV": 3.21, "resistivity_times_mean_free_path_along_best_axis_1e-16_ohm_m2": 31.8, "resistivity_times_mean_free_path_along_worst_axis_1e-16_ohm_m2": 40.7}, "structure": {"cell": {"a": 9.241, "b": 13.005, "c": 4.577}, "sites": [["Sr", "2a", 0, 0, 0], ["Sr", "4f", 0.25, 0.25, 0.5], ["Y", "2b", 0.5, 0, 0], ["Te", "4h", 0.2641, 0, 0.5], ["Te", "4i", 0, 0.2579, 0]], "relaxed_in": "r²SCAN+rVV10", "starting_structure": "a calculated one from the Alexandria database"}, "ground_state": {"method": "r²SCAN+rVV10", "program": "dft", "energy_above_hull_meV_per_atom": 39, "magnetic_order": "none"}, "notes_on_the_results": {"notes": ["The plasma frequency is 3.21 eV along c, 2.86 along a and 2.82 along b, with a root mean square of 2.97. On their own k-mesh, these sums have 0.29 states per eV and atom at the Fermi level.", "The resistivity times λ is 31.8 × 10⁻¹⁶ Ω m² along c, 36.0 along a and 40.7 along b, with a harmonic mean of 35.8."]}, "run_times": {"this_property": ["r²SCAN+rVV10 single point with band energies, 5 runs (8 atoms, 168 k-points): from 9 s (bands at 54 k-points) to 17 s (bands at 320 k-points) on 16 vCPUs (AMD EPYC), summing to 67 s.", "BoltzTraP2, band interpolation and Boltzmann transport, 3 runs (8 atoms): from 2 s (3 bands, 336 irreducible k-points) to 3 s (3 bands, 128 irreducible k-points) on 4 vCPUs (AMD EPYC), summing to 8 s.", "Together these used 18 vCPU-minutes."]}}